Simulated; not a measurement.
{"material": "amorphous SiO₂/largely crystalline HfO₂ with an oxide layer of V, at 10.9×10¹⁴ cations/cm²", "family": "thinner and thicker dipole layers between amorphous silica and largely crystalline hafnia", "design": {"dopant": "V", "codopant": null, "share": 50, "cations": 12}, "added_cations_1e14_per_cm2": {"V": 10.88}, "method": "Learned potentials made this structure. NEP89 quenched the two films, and PET-MAD relaxed them, and then, with every mass set to 25 u, melted the middle of the stack at 5000 K, held it at 3200 K for 4.5 ps, cooled it to 1400 K in 9 ps and then to 100 K, and relaxed it. r²SCAN at 500 eV (PAW, Γ point, dipole correction) then relaxed it for up to 12 steps, towards 0.12 eV/Å. Atoms tagged 0 stayed where the potentials put them, and those tagged 2 moved as one body. The undoped stacks' and crystalline oxides' values were calculated beforehand in the DFT code, with the same PAW files. A threshold shift is the vacuum step of a blank, which is the same stack with a layer of HfO₂, less this stack's. Each film's order is measured by the strongest Bragg peak of its outermost 12 cations, which is 1 in a perfect crystal. With only that many atoms, even a glass has a sizeable peak by chance. They are mostly atoms that are held during the melt, so either film can be less ordered nearer the layer. A cell counts only if a chain of bonds to oxygen joins the silica to the hafnia. By our own rule, a bond is within 1.25 times the sum of two covalent radii, or 3.1 Å for Ag, Cd, Hg, Tl, Pb, Bi and Po. This test wasn't applied to the blank's cells, or to those of the check against measurements. The blank's layer has as many cations as this one. What HSE06 adds to the blank is taken from a blank with eight.", "check_against_measurements": "At this dose the method failed its check. With La, Al and Y, mean shifts from the blank were 0.37 V off, where predicting no shift gives 0.29, though the three came out in the measured order. From the stack with no layer, which wasn't the check's zero, they were 0.20 V off. The measured values were interpolated or scaled from other doses, and the other elements and quantities are unchecked at this one. No measured shift was compared for V.", "limits": "There is no silicon channel, gate metal or fixed charge, and the layer was put at the interface by hand. The potentials have no explicit long-range electrostatics. PET-MAD's energies favour large dipoles more than r²SCAN's do, so it probably exaggerates differences between layers. The slab's free faces can set its gap. The melt's height is fixed by an assumed volume for each oxide, which the added thickness mostly repeats.", "zero_of_the_shifts": "The blank only adds HfO₂ to HfO₂, which should shift nothing, yet its vacuum step lies 0.41 ± 0.05 V from that of the stack with no layer, for an unknown cause. So the zero of these shifts is unsure by about that much, and those from the blank were mostly more negative than the measured ones.", "threshold_shift_of_all_cells_V": {"mean": -0.652, "standard_error": 0.079, "cells": 111, "mean_from_the_stack_with_no_layer": -0.259}, "r2SCAN": {"vacuum_step_hafnia_less_silica_eV": -2.104, "slab_gap_eV": 1.848, "highest_filled_state_shares": {"O": 0.94, "Si": 0.03, "Hf": 0.0, "V": 0.02}, "lowest_empty_state_shares": {"O": 0.24, "Si": 0.0, "Hf": 0.03, "V": 0.73}, "threshold_shift_V": 0.349, "largest_force_left_eV_per_angstrom": 0.105, "dopants": {"V": {"effective_coordination_number": 3.88, "oxygen_bond_angstrom": 1.719, "share_of_its_oxygens_on_Si": 0.26, "share_of_its_oxygens_on_Hf": 0.38}}, "strongest_Bragg_peak_of_the_outermost": {"Hf": 1.0, "Si": 0.54}, "fewest_bonds_to_cut_to_part_the_films": 5, "Si_O_Si_bridges": 43, "oxygens_on_one_Si": 11, "O_O_bonds": 0}, "structure_from_the_learned_potentials": {"cell_angstrom": [10.5, 10.5, 32.0], "elements": "O Si O Si O O O O O O Si O Si O O O O Si O Si O O O Si O O Si O O O O Si Si Si O O Si O Si O O O O O O O Si Si Si O Si O Si Si O Si O O O O Si O Si Si O O O O O O Si O O Hf O O Hf Hf Hf Hf O Hf O O Hf O Hf Hf Hf Hf O Hf O O O Hf O O Hf Hf O O O O O O O O O O O Hf Hf O O O O O Hf O Hf Hf O Hf Hf O O O Hf O O O O O O O Hf O O O O O O O O V O O V O O O O O V O O V O V V O V O O O O O O O O O O V V O V V O V O O O O O O", "tags": "011100111010010010100100011001100000111000110001110100000111101111111011211212222112122221111221122112222122121211212221211211122221121111121211111111111111111111111111111111111111111111", "positions_angstrom": [[3.092, 1.121, 7.728], [0.792, 9.315, 10.289], [5.344, 5.863, 9.846], [3.248, 8.849, 11.647], [2.183, 6.984, 5.936], [3.866, 6.94, 7.977], [2.138, 1.825, 10.068], [10.073, 8.391, 9.753], [4.536, 1.953, 11.289], [9.058, 6.115, 8.646], [3.008, 1.485, 11.449], [5.565, 9.463, 7.569], [1.804, 0.98, 8.693], [2.458, 2.138, 16.938], [3.583, 2.873, 5.914], [0.832, 9.074, 6.575], [9.177, 2.412, 10.544], [8.568, 6.41, 7.135], [1.831, 9.909, 9.209], [7.041, 9.083, 8.131], [3.903, 4.361, 8.211], [0.12, 0.124, 10.93], [1.005, 6.893, 8.248], [4.42, 4.039, 6.696], [9.868, 6.897, 6.246], [4.418, 8.426, 10.6], [6.032, 1.319, 11.429], [9.535, 0.22, 5.567], [8.294, 2.97, 8.196], [10.252, 1.871, 12.823], [3.058, 10.422, 11.824], [8.001, 0.454, 6.1], [0.483, 0.132, 6.302], [3.167, 1.306, 6.122], [6.786, 10.088, 5.362], [8.024, 4.979, 6.513], [1.562, 5.382, 11.289], [6.641, 7.264, 11.512], [6.321, 5.626, 11.168], [7.524, 7.674, 7.377], [7.779, 2.079, 5.921], [0.487, 0.898, 7.748], [7.019, 8.934, 9.69], [9.039, 9.736, 14.408], [7.997, 10.326, 7.629], [5.934, 3.531, 6.903], [3.774, 6.914, 6.333], [7.846, 3.002, 9.782], [0.977, 2.916, 13.036], [1.241, 7.933, 19.022], [7.532, 3.424, 6.845], [1.742, 8.364, 11.238], [3.947, 5.738, 9.084], [5.308, 9.598, 5.972], [4.627, 8.132, 5.621], [0.841, 7.464, 6.724], [4.285, 0.281, 5.555], [6.756, 1.81, 10.064], [5.908, 10.185, 11.584], [2.393, 2.178, 12.78], [9.572, 1.183, 11.521], [4.343, 5.45, 5.868], [10.316, 6.832, 9.357], [6.017, 8.671, 10.919], [7.25, 4.44, 10.265], [0.233, 6.049, 10.682], [0.669, 3.407, 14.564], [2.735, 5.528, 10.179], [8.343, 0.303, 12.087], [1.712, 0.873, 5.49], [8.84, 9.007, 15.831], [6.923, 5.092, 16.597], [3.756, 3.055, 24.632], [6.508, 8.444, 21.087], [2.604, 8.356, 22.965], [8.957, 8.302, 26.586], [1.204, 8.377, 21.041], [10.254, 3.05, 26.214], [2.342, 8.303, 25.113], [5.006, 3.051, 26.216], [6.477, 10.051, 24.824], [4.105, 3.07, 22.54], [5.316, 10.36, 21.145], [9.006, 6.55, 24.628], [9.242, 10.064, 22.523], [8.956, 1.304, 26.586], [10.253, 6.55, 26.214], [10.255, 10.05, 26.215], [7.591, 1.301, 25.11], [1.657, 4.596, 21.059], [3.238, 5.048, 19.587], [1.337, 1.211, 21.247], [8.66, 4.101, 14.497], [9.006, 10.05, 24.629], [3.708, 8.304, 26.59], [6.867, 4.579, 21.076], [10.364, 8.256, 22.64], [3.707, 4.808, 26.59], [2.341, 4.804, 25.114], [3.872, 6.615, 22.436], [4.662, 6.254, 17.426], [0.898, 4.801, 26.636], [3.707, 1.304, 26.589], [8.957, 4.802, 26.587], [1.228, 6.553, 24.825], [9.726, 6.263, 17.395], [9.007, 3.051, 24.628], [6.15, 8.3, 26.634], [10.406, 1.337, 22.774], [6.479, 3.05, 24.825], [8.242, 1.797, 14.978], [5.005, 10.05, 26.215], [9.46, 2.785, 19.137], [7.851, 8.355, 22.918], [6.149, 1.301, 26.637], [2.159, 5.959, 12.715], [1.228, 3.051, 24.827], [1.228, 10.053, 24.826], [7.592, 4.801, 25.111], [7.791, 1.384, 23.007], [2.34, 1.302, 25.115], [9.092, 6.624, 22.466], [10.46, 4.954, 22.377], [7.591, 8.302, 25.111], [3.848, 9.993, 22.545], [2.73, 4.691, 22.938], [5.15, 4.891, 22.241], [3.756, 10.052, 24.631], [5.004, 6.55, 26.214], [6.477, 6.55, 24.824], [3.757, 6.554, 24.63], [8.245, 3.03, 20.929], [2.555, 10.005, 20.956], [0.899, 8.301, 26.638], [7.935, 4.734, 22.949], [2.625, 1.236, 22.95], [9.421, 3.161, 22.554], [0.058, 10.138, 20.967], [2.783, 2.868, 21.048], [0.899, 1.3, 26.638], [4.518, 3.727, 16.828], [6.149, 4.8, 26.636], [7.428, 6.567, 21.174], [5.115, 8.272, 22.592], [8.219, 1.342, 18.817], [4.59, 5.869, 19.129], [9.166, 9.226, 18.999], [5.765, 2.635, 21.204], [7.976, 6.417, 16.942], [3.729, 8.088, 13.035], [6.511, 9.271, 19.194], [0.655, 1.562, 18.91], [4.812, 7.092, 20.408], [7.116, 4.943, 12.542], [1.318, 1.126, 17.288], [9.566, 3.349, 17.044], [5.865, 4.774, 19.367], [9.915, 5.929, 19.1], [5.193, 1.228, 23.118], [1.29, 8.439, 17.351], [9.71, 2.764, 15.472], [8.063, 7.572, 15.625], [7.899, 10.074, 18.548], [0.078, 1.266, 16.005], [6.754, 2.109, 12.727], [8.641, 4.815, 19.341], [4.078, 5.825, 14.85], [6.483, 10.32, 14.221], [4.818, 5.581, 12.235], [9.983, 6.928, 20.543], [0.968, 3.983, 11.822], [0.232, 2.964, 20.884], [2.199, 7.45, 16.531], [6.383, 1.123, 21.822], [7.874, 0.442, 13.842], [7.894, 9.917, 16.784], [7.207, 3.682, 13.674], [3.756, 6.342, 13.268], [2.069, 10.04, 17.368], [5.142, 4.992, 16.174], [2.188, 6.571, 21.302], [7.346, 7.103, 18.224], [0.692, 4.855, 19.195], [7.682, 10.267, 21.241], [5.904, 3.958, 14.646], [10.299, 8.738, 16.443]]}, "structure_after_r2SCAN": {"cell_angstrom": [10.5, 10.5, 32.0], "elements": "O Si O Si O O O O O O Si O Si O O O O Si O Si O O O Si O O Si O O O O Si Si Si O O Si O Si O O O O O O O Si Si Si O Si O Si Si O Si O O O O Si O Si Si O O O O O O Si O O Hf O O Hf Hf Hf Hf O Hf O O Hf O Hf Hf Hf Hf O Hf O O O Hf O O Hf Hf O O O O O O O O O O O Hf Hf O O O O O Hf O Hf Hf O Hf Hf O O O Hf O O O O O O O Hf O O O O O O O O V O O V O O O O O V O O V O V V O V O O O O O O O O O O V V O V V O V O O O O O O", "tags": "011100111010010010100100011001100000111000110001110100000111101111111011211212222112122221111221122112222122121211212221211211122221121111121211111111111111111111111111111111111111111111", "positions_angstrom": [[3.092, 1.121, 7.728], [0.807, 9.319, 10.266], [5.342, 5.89, 9.84], [3.245, 8.872, 11.665], [2.183, 6.984, 5.936], [3.866, 6.94, 7.977], [2.156, 1.821, 10.073], [10.076, 8.408, 9.735], [4.547, 1.974, 11.342], [9.058, 6.115, 8.646], [3.014, 1.5, 11.462], [5.565, 9.463, 7.569], [1.804, 0.98, 8.693], [2.51, 2.393, 16.961], [3.583, 2.873, 5.914], [0.832, 9.074, 6.575], [9.162, 2.421, 10.549], [8.568, 6.41, 7.135], [1.856, 9.905, 9.196], [7.041, 9.083, 8.131], [3.903, 4.361, 8.211], [0.149, 0.152, 10.881], [1.005, 6.893, 8.248], [4.42, 4.039, 6.696], [9.868, 6.897, 6.246], [4.415, 8.481, 10.607], [6.036, 1.329, 11.446], [9.535, 0.22, 5.567], [8.294, 2.97, 8.196], [10.263, 1.856, 12.811], [3.06, 10.443, 11.873], [8.001, 0.454, 6.1], [0.483, 0.132, 6.302], [3.167, 1.306, 6.122], [6.786, 10.088, 5.362], [8.024, 4.979, 6.513], [1.554, 5.389, 11.279], [6.629, 7.3, 11.504], [6.328, 5.667, 11.148], [7.524, 7.674, 7.377], [7.779, 2.079, 5.921], [0.487, 0.898, 7.748], [7.012, 8.975, 9.694], [9.379, 9.66, 14.38], [7.997, 10.326, 7.629], [5.934, 3.531, 6.903], [3.774, 6.914, 6.333], [7.834, 3.011, 9.774], [0.964, 2.936, 13.02], [1.668, 8.056, 18.959], [7.532, 3.424, 6.845], [1.746, 8.386, 11.241], [3.947, 5.738, 9.084], [5.308, 9.598, 5.972], [4.627, 8.132, 5.621], [0.841, 7.464, 6.724], [4.285, 0.281, 5.555], [6.75, 1.814, 10.075], [5.934, 10.205, 11.628], [2.388, 2.215, 12.778], [9.598, 1.189, 11.489], [4.343, 5.45, 5.868], [10.313, 6.846, 9.349], [6.015, 8.708, 10.922], [7.239, 4.446, 10.254], [0.236, 6.081, 10.684], [0.637, 3.421, 14.542], [2.734, 5.526, 10.18], [8.407, 0.259, 12.076], [1.712, 0.873, 5.49], [9.203, 8.908, 15.802], [7.027, 5.109, 16.405], [3.977, 2.945, 24.558], [6.707, 8.317, 21.037], [2.807, 8.265, 22.883], [9.178, 8.191, 26.512], [1.452, 8.307, 20.956], [10.475, 2.94, 26.14], [2.563, 8.193, 25.039], [5.227, 2.941, 26.142], [6.698, 9.941, 24.75], [4.288, 2.972, 22.462], [5.526, 10.276, 21.073], [9.227, 6.44, 24.554], [9.446, 9.942, 22.449], [9.177, 1.193, 26.512], [10.474, 6.44, 26.14], [10.476, 9.94, 26.141], [7.812, 1.19, 25.036], [1.83, 4.494, 20.935], [3.364, 4.982, 19.481], [1.536, 1.117, 21.217], [8.576, 3.866, 14.428], [9.227, 9.939, 24.555], [3.929, 8.193, 26.516], [7.057, 4.455, 20.987], [10.552, 8.116, 22.518], [3.928, 4.697, 26.516], [2.562, 4.694, 25.04], [4.058, 6.497, 22.354], [4.855, 6.265, 17.4], [1.119, 4.691, 26.562], [3.928, 1.194, 26.515], [9.178, 4.692, 26.513], [1.45, 6.442, 24.751], [9.932, 6.056, 17.314], [9.228, 2.941, 24.554], [6.371, 8.19, 26.56], [10.609, 1.223, 22.74], [6.7, 2.94, 24.751], [8.422, 1.547, 15.097], [5.226, 9.94, 26.141], [9.595, 2.599, 19.095], [8.055, 8.238, 22.848], [6.37, 1.19, 26.563], [2.154, 5.95, 12.714], [1.449, 2.941, 24.753], [1.449, 9.943, 24.752], [7.813, 4.69, 25.037], [8.001, 1.267, 22.943], [2.562, 1.192, 25.041], [9.305, 6.502, 22.37], [10.634, 4.848, 22.282], [7.812, 8.191, 25.037], [4.078, 9.891, 22.478], [2.926, 4.582, 22.855], [5.342, 4.79, 22.162], [3.977, 9.942, 24.557], [5.226, 6.44, 26.14], [6.698, 6.44, 24.75], [3.978, 6.444, 24.556], [8.397, 2.839, 20.884], [2.783, 9.936, 20.909], [1.12, 8.191, 26.564], [8.125, 4.61, 22.865], [2.851, 1.155, 22.886], [9.605, 3.036, 22.484], [0.275, 10.041, 20.922], [2.966, 2.778, 20.967], [1.12, 1.19, 26.564], [4.667, 3.728, 16.842], [6.37, 4.69, 26.562], [7.647, 6.454, 21.083], [5.313, 8.164, 22.532], [8.384, 1.13, 18.8], [4.754, 5.783, 19.056], [9.323, 9.032, 19.059], [5.93, 2.533, 21.132], [8.207, 6.304, 16.786], [3.721, 8.086, 13.043], [6.665, 9.11, 19.152], [0.798, 1.423, 18.832], [4.978, 6.985, 20.357], [7.159, 5.037, 12.516], [1.546, 1.184, 17.22], [9.57, 3.202, 17.043], [6.023, 4.683, 19.297], [10.029, 5.707, 19.007], [5.424, 1.128, 23.062], [1.712, 8.561, 17.297], [9.771, 2.612, 15.477], [8.481, 7.464, 15.508], [8.082, 9.868, 18.52], [0.315, 1.222, 15.932], [6.8, 2.1, 12.733], [8.733, 4.636, 19.308], [4.058, 5.828, 14.87], [6.755, 10.079, 14.209], [4.814, 5.605, 12.24], [10.235, 6.77, 20.365], [0.934, 3.993, 11.8], [0.408, 2.836, 20.837], [2.586, 7.557, 16.462], [6.591, 1.026, 21.75], [8.109, 0.276, 13.85], [8.185, 9.729, 16.757], [7.138, 3.703, 13.566], [3.745, 6.34, 13.28], [2.462, 10.187, 17.2], [5.225, 4.972, 16.093], [2.356, 6.462, 21.25], [7.628, 7.033, 18.065], [0.799, 4.611, 19.088], [7.876, 10.156, 21.184], [5.826, 3.96, 14.555], [10.636, 8.717, 16.502]]}, "notes_on_the_results": {"note": "This is one small cell. Its step scatters from cell to cell by 0.6 to 1.2 V, depending on the layer, so only the mean of many is a prediction. A state's shares are as the DFT code divides it among the atoms, and another division would give other shares. In 27 of the 111 cells in the mean, cutting 3 bonds or fewer would part the two films. The other 84 have a mean shift of −0.61 ± 0.08 V."}, "run_times": ["melt and quench of 2 cells with the learned potential PET-MAD, 64 runs (186 atoms): 2,496 to 8,073 s each on 4 vCPUs (AMD EPYC, Intel Xeon).", "r²SCAN relaxation, 127 runs (186 atoms): 136 to 1,476 s each on 16 vCPUs (AMD EPYC, Intel Xeon).", "HSE06 single point, 4 runs (186 atoms): 783 to 1,793 s each on 16 vCPUs (AMD EPYC, Intel Xeon)."]}